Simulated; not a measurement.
{"formula": "Ni3CuC", "space_group": "Pm-3m", "property": "magnetic ground state among collinear orders", "method": {"name": "r²SCAN", "program": "dft", "known_error": "On metals of V to Ni other than oxides and halides in our tests, it told rightly whether a magnet has a net moment or is an antiferromagnet in 82 of 96, made strong magnets' net moments 14% too large on average, and gave moments to 13 of 22 that have no magnetic order. Its competing phases and elements may have used any of our builds. Put on one zero, their energies agreed within 0.13 meV per atom in nine of ten, but about one magnetic run in fifty ended in another state."}, "notes": ["The moments are spins alone, and a site's is that within a sphere whose radius is about 0.4 of its atom's shortest bond.", "The polarisation is averaged over about 0.1 eV.", "Moments that are too large can reverse the polarisation's sign, as they do in iron.", "In our tests r²SCAN made most magnetic metals' net moments too large, a few by over half. A weak moment can be several times too large, and even a large one may not be real."], "caution": "Some of these results are doubtful; see the notes after them.", "structure": {"cell": {"a": 3.71}, "sites": [["Ni", "3c", 0, 0.5, 0.5], ["Cu", "1a", 0, 0, 0], ["C", "1b", 0.5, 0.5, 0.5]], "relaxed_in": "r²SCAN", "starting_structure": "a calculated one from the Alexandria database"}, "values": {"magnetic_order": "ferromagnetic", "kind_of_order_is_decided_in_this_method": true, "net_moment_μB_per_formula_unit": 0.87, "magnetisation_T": 0.2, "site_moments_μB": {"Ni": 0.26, "C": 0.05}, "spin_polarisation_at_fermi_level_percent": 52, "list_of_orders": [{"order": "parallel spins", "energy_meV_per_magnetic_atom": 0}, {"order": "no moments", "energy_meV_per_magnetic_atom": 10.9}]}, "ground_state": {"method": "r²SCAN", "program": "dft", "energy_above_hull_meV_per_atom": 120}, "notes_on_the_results": {"notes": ["By their coarse meshes of k-points, the list's energies can be several meV off.", "DFT often gives a metal weak moments that the real one lacks, so this one's may not be real.", "This is the lowest state found from seven collinear starts. The list's distances and energies, per Ni, are from rougher runs with fewer k-points, on the structure relaxed from parallel spins. With the full k-points, and relaxed only where that promised a gain, the best other state lies 10.8 meV per Ni higher."]}}